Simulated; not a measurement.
{"series": "A free film of a compound in the phase polar orthorhombic (Pca2₁) with (100) faces, 6 layers of cations thick, in a 1×2 cell, at its crystal's own lattice, bare, doped with 1 × (1 Ba for the host's cation and 1 O vacancy) in the cell", "what_changes": "the compound", "about": "These values are gathered from the members' own records, and the series may have further members that aren't given here. A pair of members is compared in the methods that have both. The methods disagree on it if two put it in opposite orders, each by more than any stated margin, and it's otherwise too close to tell if one is within that margin. Signs are counted likewise. A percentage is null where the mean size is within the margin. Agreement between methods doesn't show that they're right.", "quantities": [{"quantity": "the segregation energy from the middle to the top layer, in eV for each atom of the first-named dopant", "methods_and_checks": ["Single points, in VASP unless another code is named, on r²SCAN+rVV10 structures that the learned potential PET-MAD searched, at 0 K with static nuclei. One-shot HSE06 is HSE06's energy and levels on r²SCAN+rVV10's orbitals, without self-consistency. Each member is in the lowest form that was found to keep its phase and its dopants' depth, and their sites in those needn't be alike. r²SCAN+rVV10's segregation energies, against 4 estimated from annealed surfaces (Y in ZrO2 and Al2O3, Ca in MgO and Mg in Al2O3): 143% off on average (our mark is 50%), and 3 are too large in size; 4 of 4 have the right sign. This missed our marks. Their trends across dopants, and the solution energies, are unchecked. A search with twice the effort, from another seed, found a lower form, by over 0.05 eV a cell, in 3 of 35 of the dopants' depths that keep their phase. The largest gain was 1.05 eV a cell, or 70% of their mean solution energy."], "members": [{"member": "HfO2", "note": "Its record lists doubts.", "r²SCAN+rVV10": -3.111, "r²SCAN": -3.021, "PBEsol": -2.791, "LDA": -2.985, "one-shot HSE06": -3.0}, {"member": "ZrO2", "note": "Its record lists doubts.", "r²SCAN+rVV10": -2.677, "r²SCAN": -2.597, "PBEsol": -2.459, "LDA": -2.693, "one-shot HSE06": -2.669}, {"member": "Hf0.5Zr0.5O2", "note": "Its record lists doubts.", "r²SCAN+rVV10": -2.837, "r²SCAN": -2.742, "PBEsol": -2.573, "LDA": -2.781, "one-shot HSE06": -2.758}], "agreement": {"margin": 0.03, "all methods": {"on_each_member's_sign": {"agree": 3, "disagree": 0}, "on_each_pair's_order": {"agree": 3, "disagree": 0}}, "r²SCAN against r²SCAN+rVV10": {"on_each_member's_sign": {"agree": 3, "disagree": 0}, "on_each_pair's_order": {"agree": 3, "disagree": 0}, "mean_difference": 0.0883, "mean_absolute_difference_as_percent_of_the_mean_size": 3.1, "mean_absolute_difference_in_changes_between_members_as_percent_of_their_mean_size": 3.5}, "PBEsol against r²SCAN+rVV10": {"on_each_member's_sign": {"agree": 3, "disagree": 0}, "on_each_pair's_order": {"agree": 3, "disagree": 0}, "mean_difference": 0.267, "mean_absolute_difference_as_percent_of_the_mean_size": 9.3, "mean_absolute_difference_in_changes_between_members_as_percent_of_their_mean_size": 23.5}, "LDA against r²SCAN+rVV10": {"on_each_member's_sign": {"agree": 3, "disagree": 0}, "on_each_pair's_order": {"agree": 3, "disagree": 0}, "mean_difference": 0.0553, "mean_absolute_difference_as_percent_of_the_mean_size": 2.3, "mean_absolute_difference_in_changes_between_members_as_percent_of_their_mean_size": 32.7}, "one-shot HSE06 against r²SCAN+rVV10": {"on_each_member's_sign": {"agree": 3, "disagree": 0}, "on_each_pair's_order": {"agree": 3, "disagree": 0}, "mean_difference": 0.066, "mean_absolute_difference_as_percent_of_the_mean_size": 2.3, "mean_absolute_difference_in_changes_between_members_as_percent_of_their_mean_size": 23.7}}}, {"quantity": "the segregation energy from the middle to the second layer, in eV for each atom of the first-named dopant", "methods_and_checks": ["Single points, in VASP unless another code is named, on r²SCAN+rVV10 structures that the learned potential PET-MAD searched, at 0 K with static nuclei. One-shot HSE06 is HSE06's energy and levels on r²SCAN+rVV10's orbitals, without self-consistency. Each member is in the lowest form that was found to keep its phase and its dopants' depth, and their sites in those needn't be alike. r²SCAN+rVV10's segregation energies, against 4 estimated from annealed surfaces (Y in ZrO2 and Al2O3, Ca in MgO and Mg in Al2O3): 143% off on average (our mark is 50%), and 3 are too large in size; 4 of 4 have the right sign. This missed our marks. Their trends across dopants, and the solution energies, are unchecked. A search with twice the effort, from another seed, found a lower form, by over 0.05 eV a cell, in 3 of 35 of the dopants' depths that keep their phase. The largest gain was 1.05 eV a cell, or 70% of their mean solution energy."], "members": [{"member": "HfO2", "note": "Its record lists doubts.", "r²SCAN+rVV10": -0.723, "r²SCAN": -0.733, "PBEsol": -0.813, "LDA": -0.931, "one-shot HSE06": -0.907}, {"member": "ZrO2", "note": "Its record lists doubts.", "r²SCAN+rVV10": -0.614, "r²SCAN": -0.636, "PBEsol": -0.778, "LDA": -0.855, "one-shot HSE06": -0.873}, {"member": "Hf0.5Zr0.5O2", "note": "Its record lists doubts.", "r²SCAN+rVV10": -0.691, "r²SCAN": -0.675, "PBEsol": -0.779, "LDA": -0.922, "one-shot HSE06": -0.846}], "agreement": {"margin": 0.03, "all methods": {"on_each_member's_sign": {"agree": 3, "disagree": 0}, "on_each_pair's_order": {"agree": 1, "disagree": 0, "too_close_to_tell": 2}}, "r²SCAN against r²SCAN+rVV10": {"on_each_member's_sign": {"agree": 3, "disagree": 0}, "on_each_pair's_order": {"agree": 3, "disagree": 0}, "mean_difference": -0.00533, "mean_absolute_difference_as_percent_of_the_mean_size": 2.4, "mean_absolute_difference_in_changes_between_members_as_percent_of_their_mean_size": 34.9}, "PBEsol against r²SCAN+rVV10": {"on_each_member's_sign": {"agree": 3, "disagree": 0}, "on_each_pair's_order": {"agree": 2, "disagree": 0, "too_close_to_tell": 1}, "mean_difference": -0.114, "mean_absolute_difference_as_percent_of_the_mean_size": 16.9, "mean_absolute_difference_in_changes_between_members_as_percent_of_their_mean_size": 69.7}, "LDA against r²SCAN+rVV10": {"on_each_member's_sign": {"agree": 3, "disagree": 0}, "on_each_pair's_order": {"agree": 2, "disagree": 0, "too_close_to_tell": 1}, "mean_difference": -0.227, "mean_absolute_difference_as_percent_of_the_mean_size": 33.5, "mean_absolute_difference_in_changes_between_members_as_percent_of_their_mean_size": 30.3}, "one-shot HSE06 against r²SCAN+rVV10": {"on_each_member's_sign": {"agree": 3, "disagree": 0}, "on_each_pair's_order": {"agree": 2, "disagree": 0, "too_close_to_tell": 1}, "mean_difference": -0.199, "mean_absolute_difference_as_percent_of_the_mean_size": 29.5, "mean_absolute_difference_in_changes_between_members_as_percent_of_their_mean_size": 95.4}}}, {"quantity": "the segregation energy from the second to the top layer, in eV for each atom of the first-named dopant", "methods_and_checks": ["Single points, in VASP unless another code is named, on r²SCAN+rVV10 structures that the learned potential PET-MAD searched, at 0 K with static nuclei. One-shot HSE06 is HSE06's energy and levels on r²SCAN+rVV10's orbitals, without self-consistency. Each member is in the lowest form that was found to keep its phase and its dopants' depth, and their sites in those needn't be alike. r²SCAN+rVV10's segregation energies, against 4 estimated from annealed surfaces (Y in ZrO2 and Al2O3, Ca in MgO and Mg in Al2O3): 143% off on average (our mark is 50%), and 3 are too large in size; 4 of 4 have the right sign. This missed our marks. Their trends across dopants, and the solution energies, are unchecked. A search with twice the effort, from another seed, found a lower form, by over 0.05 eV a cell, in 3 of 35 of the dopants' depths that keep their phase. The largest gain was 1.05 eV a cell, or 70% of their mean solution energy."], "members": [{"member": "HfO2", "note": "Its record lists doubts.", "r²SCAN+rVV10": -2.388, "r²SCAN": -2.288, "PBEsol": -1.979, "LDA": -2.054, "one-shot HSE06": -2.093}, {"member": "ZrO2", "note": "Its record lists doubts.", "r²SCAN+rVV10": -2.063, "r²SCAN": -1.962, "PBEsol": -1.681, "LDA": -1.838, "one-shot HSE06": -1.796}, {"member": "Hf0.5Zr0.5O2", "note": "Its record lists doubts.", "r²SCAN+rVV10": -2.146, "r²SCAN": -2.067, "PBEsol": -1.795, "LDA": -1.859, "one-shot HSE06": -1.912}], "agreement": {"margin": 0.03, "all methods": {"on_each_member's_sign": {"agree": 3, "disagree": 0}, "on_each_pair's_order": {"agree": 2, "disagree": 0, "too_close_to_tell": 1}}, "r²SCAN against r²SCAN+rVV10": {"on_each_member's_sign": {"agree": 3, "disagree": 0}, "on_each_pair's_order": {"agree": 3, "disagree": 0}, "mean_difference": 0.0933, "mean_absolute_difference_as_percent_of_the_mean_size": 4.2, "mean_absolute_difference_in_changes_between_members_as_percent_of_their_mean_size": 6.8}, "PBEsol against r²SCAN+rVV10": {"on_each_member's_sign": {"agree": 3, "disagree": 0}, "on_each_pair's_order": {"agree": 3, "disagree": 0}, "mean_difference": 0.381, "mean_absolute_difference_as_percent_of_the_mean_size": 17.3, "mean_absolute_difference_in_changes_between_members_as_percent_of_their_mean_size": 17.8}, "LDA against r²SCAN+rVV10": {"on_each_member's_sign": {"agree": 3, "disagree": 0}, "on_each_pair's_order": {"agree": 2, "disagree": 0, "too_close_to_tell": 1}, "mean_difference": 0.282, "mean_absolute_difference_as_percent_of_the_mean_size": 12.8, "mean_absolute_difference_in_changes_between_members_as_percent_of_their_mean_size": 33.5}, "one-shot HSE06 against r²SCAN+rVV10": {"on_each_member's_sign": {"agree": 3, "disagree": 0}, "on_each_pair's_order": {"agree": 3, "disagree": 0}, "mean_difference": 0.265, "mean_absolute_difference_as_percent_of_the_mean_size": 12.1, "mean_absolute_difference_in_changes_between_members_as_percent_of_their_mean_size": 18.8}}}, {"quantity": "the solution energy in the middle, against the dopants' and the host's own compounds, in eV for each atom of the first-named dopant", "methods_and_checks": ["Single points, in VASP unless another code is named, on r²SCAN+rVV10 structures that the learned potential PET-MAD searched, at 0 K with static nuclei. One-shot HSE06 is HSE06's energy and levels on r²SCAN+rVV10's orbitals, without self-consistency. Each member is in the lowest form that was found to keep its phase and its dopants' depth, and their sites in those needn't be alike. r²SCAN+rVV10's segregation energies, against 4 estimated from annealed surfaces (Y in ZrO2 and Al2O3, Ca in MgO and Mg in Al2O3): 143% off on average (our mark is 50%), and 3 are too large in size; 4 of 4 have the right sign. This missed our marks. Their trends across dopants, and the solution energies, are unchecked. A search with twice the effort, from another seed, found a lower form, by over 0.05 eV a cell, in 3 of 35 of the dopants' depths that keep their phase. The largest gain was 1.05 eV a cell, or 70% of their mean solution energy."], "members": [{"member": "HfO2", "note": "Its record lists doubts.", "r²SCAN+rVV10": 1.759, "r²SCAN": 1.761, "PBEsol": 1.482, "LDA": 1.408, "one-shot HSE06": 1.76}, {"member": "ZrO2", "note": "Its record lists doubts.", "r²SCAN+rVV10": 1.516, "r²SCAN": 1.518, "PBEsol": 1.249, "LDA": 1.216, "one-shot HSE06": 1.545}, {"member": "Hf0.5Zr0.5O2", "note": "Its record lists doubts.", "r²SCAN+rVV10": 1.549, "r²SCAN": 1.546, "PBEsol": 1.287, "LDA": 1.248, "one-shot HSE06": 1.567}], "agreement": {"margin": 0.03, "all methods": {"on_each_member's_sign": {"agree": 3, "disagree": 0}, "on_each_pair's_order": {"agree": 2, "disagree": 0, "too_close_to_tell": 1}}, "r²SCAN against r²SCAN+rVV10": {"on_each_member's_sign": {"agree": 3, "disagree": 0}, "on_each_pair's_order": {"agree": 2, "disagree": 0, "too_close_to_tell": 1}, "mean_difference": 0.000333, "mean_absolute_difference_as_percent_of_the_mean_size": 0.1, "mean_absolute_difference_in_changes_between_members_as_percent_of_their_mean_size": 2.1}, "PBEsol against r²SCAN+rVV10": {"on_each_member's_sign": {"agree": 3, "disagree": 0}, "on_each_pair's_order": {"agree": 3, "disagree": 0}, "mean_difference": -0.269, "mean_absolute_difference_as_percent_of_the_mean_size": 16.7, "mean_absolute_difference_in_changes_between_members_as_percent_of_their_mean_size": 6.2}, "LDA against r²SCAN+rVV10": {"on_each_member's_sign": {"agree": 3, "disagree": 0}, "on_each_pair's_order": {"agree": 3, "disagree": 0}, "mean_difference": -0.317, "mean_absolute_difference_as_percent_of_the_mean_size": 19.7, "mean_absolute_difference_in_changes_between_members_as_percent_of_their_mean_size": 21.0}, "one-shot HSE06 against r²SCAN+rVV10": {"on_each_member's_sign": {"agree": 3, "disagree": 0}, "on_each_pair's_order": {"agree": 2, "disagree": 0, "too_close_to_tell": 1}, "mean_difference": 0.016, "mean_absolute_difference_as_percent_of_the_mean_size": 1.0, "mean_absolute_difference_in_changes_between_members_as_percent_of_their_mean_size": 11.5}}}, {"quantity": "the solution energy in the top layer, against the dopants' and the host's own compounds, in eV for each atom of the first-named dopant", "methods_and_checks": ["Single points, in VASP unless another code is named, on r²SCAN+rVV10 structures that the learned potential PET-MAD searched, at 0 K with static nuclei. One-shot HSE06 is HSE06's energy and levels on r²SCAN+rVV10's orbitals, without self-consistency. Each member is in the lowest form that was found to keep its phase and its dopants' depth, and their sites in those needn't be alike. r²SCAN+rVV10's segregation energies, against 4 estimated from annealed surfaces (Y in ZrO2 and Al2O3, Ca in MgO and Mg in Al2O3): 143% off on average (our mark is 50%), and 3 are too large in size; 4 of 4 have the right sign. This missed our marks. Their trends across dopants, and the solution energies, are unchecked. A search with twice the effort, from another seed, found a lower form, by over 0.05 eV a cell, in 3 of 35 of the dopants' depths that keep their phase. The largest gain was 1.05 eV a cell, or 70% of their mean solution energy."], "members": [{"member": "HfO2", "note": "Its record lists doubts.", "r²SCAN+rVV10": -1.352, "r²SCAN": -1.26, "PBEsol": -1.309, "LDA": -1.577, "one-shot HSE06": -1.24}, {"member": "ZrO2", "note": "Its record lists doubts.", "r²SCAN+rVV10": -1.162, "r²SCAN": -1.079, "PBEsol": -1.21, "LDA": -1.478, "one-shot HSE06": -1.124}, {"member": "Hf0.5Zr0.5O2", "note": "Its record lists doubts.", "r²SCAN+rVV10": -1.288, "r²SCAN": -1.196, "PBEsol": -1.286, "LDA": -1.533, "one-shot HSE06": -1.191}], "agreement": {"margin": 0.03, "all methods": {"on_each_member's_sign": {"agree": 3, "disagree": 0}, "on_each_pair's_order": {"agree": 2, "disagree": 0, "too_close_to_tell": 1}}, "r²SCAN against r²SCAN+rVV10": {"on_each_member's_sign": {"agree": 3, "disagree": 0}, "on_each_pair's_order": {"agree": 3, "disagree": 0}, "mean_difference": 0.089, "mean_absolute_difference_as_percent_of_the_mean_size": 7.0, "mean_absolute_difference_in_changes_between_members_as_percent_of_their_mean_size": 4.7}, "PBEsol against r²SCAN+rVV10": {"on_each_member's_sign": {"agree": 3, "disagree": 0}, "on_each_pair's_order": {"agree": 2, "disagree": 0, "too_close_to_tell": 1}, "mean_difference": -0.001, "mean_absolute_difference_as_percent_of_the_mean_size": 2.4, "mean_absolute_difference_in_changes_between_members_as_percent_of_their_mean_size": 47.9}, "LDA against r²SCAN+rVV10": {"on_each_member's_sign": {"agree": 3, "disagree": 0}, "on_each_pair's_order": {"agree": 3, "disagree": 0}, "mean_difference": -0.262, "mean_absolute_difference_as_percent_of_the_mean_size": 20.7, "mean_absolute_difference_in_changes_between_members_as_percent_of_their_mean_size": 47.9}, "one-shot HSE06 against r²SCAN+rVV10": {"on_each_member's_sign": {"agree": 3, "disagree": 0}, "on_each_pair's_order": {"agree": 3, "disagree": 0}, "mean_difference": 0.0823, "mean_absolute_difference_as_percent_of_the_mean_size": 6.5, "mean_absolute_difference_in_changes_between_members_as_percent_of_their_mean_size": 38.9}}}, {"quantity": "the change in the top's vacuum level over the bottom's, with the dopants in the top layer, in eV", "methods_and_checks": ["Single points, in VASP unless another code is named, on r²SCAN+rVV10 structures that the learned potential PET-MAD searched, at 0 K with static nuclei. One-shot HSE06 is HSE06's energy and levels on r²SCAN+rVV10's orbitals, without self-consistency. Each member is in the lowest form that was found to keep its phase and its dopants' depth, and their sites in those needn't be alike. It hasn't been checked against measurements. A search with twice the effort, from another seed, found a lower form, by over 0.05 eV a cell, in 3 of 35 of the dopants' depths that keep their phase. The largest gain was 1.05 eV a cell, or 70% of their mean solution energy. A doped film often has several nearly tied forms, and which is lowest can change the vacuum's step by 1 eV, or as much as its whole size."], "members": [{"member": "HfO2", "note": "Its record lists doubts.", "r²SCAN+rVV10": -1.96, "r²SCAN": -1.96, "PBEsol": -1.87, "LDA": -1.87}, {"member": "ZrO2", "note": "Its record lists doubts.", "r²SCAN+rVV10": -1.75, "r²SCAN": -1.75, "PBEsol": -1.67, "LDA": -1.67}, {"member": "Hf0.5Zr0.5O2", "note": "Its record lists doubts.", "r²SCAN+rVV10": -1.85, "r²SCAN": -1.86, "PBEsol": -1.77, "LDA": -1.77}], "agreement": {"margin": 0.05, "all methods": {"on_each_member's_sign": {"agree": 3, "disagree": 0}, "on_each_pair's_order": {"agree": 3, "disagree": 0}}, "r²SCAN against r²SCAN+rVV10": {"on_each_member's_sign": {"agree": 3, "disagree": 0}, "on_each_pair's_order": {"agree": 3, "disagree": 0}, "mean_difference": -0.00333, "mean_absolute_difference_as_percent_of_the_mean_size": 0.2, "mean_absolute_difference_in_changes_between_members_as_percent_of_their_mean_size": 4.8}, "PBEsol against r²SCAN+rVV10": {"on_each_member's_sign": {"agree": 3, "disagree": 0}, "on_each_pair's_order": {"agree": 3, "disagree": 0}, "mean_difference": 0.0833, "mean_absolute_difference_as_percent_of_the_mean_size": 4.5, "mean_absolute_difference_in_changes_between_members_as_percent_of_their_mean_size": 4.8}, "LDA against r²SCAN+rVV10": {"on_each_member's_sign": {"agree": 3, "disagree": 0}, "on_each_pair's_order": {"agree": 3, "disagree": 0}, "mean_difference": 0.0833, "mean_absolute_difference_as_percent_of_the_mean_size": 4.5, "mean_absolute_difference_in_changes_between_members_as_percent_of_their_mean_size": 4.8}}}]}